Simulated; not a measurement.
{"formula": "MgGa2Te3Se", "space_group": "P1", "property": "relaxed structure and formation energy", "method": {"name": "r²SCAN+rVV10", "program": "dft", "known_error": "On compounds with a large volume per atom in our tests, it missed measured formation enthalpies by 0.06 eV per atom and volumes by 1.7% on average. Its competing phases and elements may have used any of our builds. Put on one zero, their energies agreed within 0.13 meV per atom in nine of ten, but about one magnetic run in fifty ended in another state."}, "notes": ["A learned potential took the relaxation's first steps, and DFT finished it. No distortion of lower symmetry was looked for, except any that an order of spins or orbitals brings, so the crystal may be unstable against one.", "The values with spin–orbit coupling rest on a further run, with no atom moved. All the others leave it out.", "The hull is built from a list of measured and predicted phases of these elements, in the same method. Most of those were relaxed by a learned potential and then loosely by DFT, which in a few left the potential's cell as it was.", "A label such as Ga1 counts that element's sites, in the structure's order.", "Our list of phases has no other structure of this formula, so none was compared.", "The gap in r²SCAN+rVV10 is typically 20 to 30% too narrow, by our tests.", "With spin–orbit coupling a gap in r²SCAN+rVV10 is usually too narrow, so it needn't be nearer the real one than the gap without."], "values": {"formation_energy_eV_per_atom": -0.651, "energy_above_hull_meV_per_atom": 43, "cohesive_energy_eV_per_atom": 3.24, "band_gap_eV": 1.92, "gap_is_direct": false, "least_direct_gap_eV": 2.07, "density_g_per_cm3": 4.91, "volume_Å3_per_atom": 30.2, "magnetic_order": "none", "formation_energy_with_spin_orbit_eV_per_atom": -0.645, "band_gap_with_spin_orbit_eV": 1.7, "least_direct_gap_with_spin_orbit_eV": 1.85, "dimensions_of_bonding": 3, "is_polar": true, "nearest_neighbours_Å": {"Ga–Se": 2.44, "Mg–Se": 2.58, "Ga–Te": 2.62}, "neighbours": {"Mg": "1 Se at 2.58 Å and 3 Te (1 at 2.79 and 2 at 2.80 Å) [MgSeTe₃ tetrahedron, angles 103 to 114°]", "Ga1 and Ga2": "1 Se at 2.44 Å and 3 Te at 2.62 to 2.63 Å [GaSeTe₃ tetrahedron, angles 102 to 120°]", "Te1, Te2 and Te3": "2 Ga at 2.62 to 2.63 Å and 1 Mg at 2.79 to 2.80 Å", "Se": "2 Ga at 2.44 Å and 1 Mg at 2.58 Å"}, "shortest_distances_of_other_pairs_Å": {"Mg–Ga": 3.99, "Ga–Ga": 4.0}, "lowest_mixture_of_other_formulas": [{"formula": "Ga2Te3", "space_group": "Cc", "share_of_atoms": 0.714, "formation_energy_eV_per_atom": -0.382, "structure_is_from": "the Materials Project"}, {"formula": "MgSe", "space_group": "Fm-3m", "share_of_atoms": 0.286, "formation_energy_eV_per_atom": -1.473, "structure_is_from": "the Materials Project"}], "energy_above_that_mixture_meV_per_atom": 43}, "structure": {"cell": {"a": 6.035, "b": 6.106, "c": 7.112, "alpha": 115.06, "beta": 113.86, "gamma": 91.01}, "sites": [["Mg", "1a", 0, 0, 0], ["Ga", "1a", 0.5273, 0.5286, 0.0087], ["Ga", "1a", 0.7612, 0.2862, 0.5197], ["Te", "1a", 0.1496, 0.1425, 0.7354], ["Te", "1a", 0.4024, 0.8855, 0.2875], ["Te", "1a", 0.9106, 0.4336, 0.2848], ["Se", "1a", 0.621, 0.6266, 0.7463]], "relaxed_in": "r²SCAN+rVV10", "before_relaxation": {"source": "a calculated one from the Open Quantum Materials Database", "space_group": "P1", "cell": {"a": 6.116, "b": 6.167, "c": 7.228, "alpha": 115, "beta": 113.45, "gamma": 91.23}, "sites": [["Mg", "1a", 0, 0, 0], ["Ga", "1a", 0.5231, 0.5241, 0.0046], ["Ga", "1a", 0.7599, 0.2807, 0.5172], ["Te", "1a", 0.1468, 0.1354, 0.7301], ["Te", "1a", 0.3967, 0.8819, 0.2832], ["Te", "1a", 0.9059, 0.4311, 0.281], ["Se", "1a", 0.6238, 0.6252, 0.7464]]}}, "notes_on_the_results": {"notes": ["Through its 3 Te and 1 Se, Mg shares corners with 8 Ga. Through its 3 Te and 1 Se, each Ga shares corners with 4 Mg and 4 Ga (Ga–Se/Te–Ga 107 to 110°).", "The formation energy is relative to hcp Mg, α-Ga, trigonal Te and trigonal Se.", "No moments survive from a start with parallel spins.", "The band gap is indirect, from Γ to the zone-boundary point k = (0, 0, 0.5). The least direct gap lies at Γ. Here k is in the reciprocal axes of the conventional cell."]}, "run_times": {"relaxation_and_ground_state": ["The learned potential PET-MAD, first guess at the structure, which DFT may not use (7 atoms): 17 s on 4 vCPUs (AMD EPYC).", "r²SCAN+rVV10 single point, 2 runs (7 atoms): 9 s (36 k-points) and 20 s (48 k-points, spin-polarised) on 4 vCPUs (AMD EPYC).", "r²SCAN+rVV10 single point (7 atoms, 180 k-points): 11 s on 16 vCPUs (AMD EPYC).", "r²SCAN+rVV10 relaxation (7 atoms, 48 k-points, 5 steps): 9 s on 16 vCPUs (AMD EPYC).", "r²SCAN+rVV10 single point with band energies (7 atoms, 48 k-points, bands at 196 k-points): 17 s on 16 vCPUs (AMD EPYC).", "r²SCAN+rVV10 single point with band energies (7 atoms, 48 k-points, bands at 45 k-points): 21 s on 4 vCPUs (AMD EPYC).", "r²SCAN+rVV10+SOC single point with band energies, 2 runs (7 atoms, 36 k-points): 17 s (bands at 11 k-points) and 18 s (with a search for the band edges over many further k-points) on 16 vCPUs (AMD EPYC).", "Together these used 24 vCPU-minutes."]}}